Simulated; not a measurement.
{"formula": "CaMnSiO4", "space_group": "Pnma", "property": "dielectric response", "method": {"name": "r²SCAN+U (U = 1.7 eV on Mn) finite displacements for the vibrations and the Born charges, by forces and Berry phases, and HSE06 perturbation theory for the electronic permittivity, at 0 K, in its magnetic order", "program": "dft", "known_error": "In our tests of this method on magnetic insulators in which HSE06 gave a value, most of them with a U, the electronic permittivity was typically 5% from the measured one (12 crystals, whose mean errors reached 10%), and the static one typically 7% (15, many measured at room temperature, whose mean errors reached 21%)."}, "notes": ["Perturbation theory here doesn't take r²SCAN with spin, so the electronic permittivity is HSE06's, on the same structure.", "The indices and the reflectance, at normal incidence, hold well below the gap and above the vibrations, and the polarisability is by Clausius and Mossotti's relation. A single permittivity is a mean over directions, and the single index and the reflectance follow from the mean electronic permittivity. The principal indices are listed lowest first, and the birefringence is their spread.", "Tensors have x along a and y in the plane of a and b, and a Born tensor is that of the atom at its site's listed position, with a row for each direction of the field. An element's sites are numbered in the structure's order.", "The listed frequencies are harmonic, at Γ and transverse, with each degenerate set given once. Stability away from Γ wasn't calculated.", "The remaining notes are on the crystal's structure and ground state.", "In our tests on oxides of divalent Mn or Ni, the gap in r²SCAN with a U was mostly too narrow, by up to 1.8 eV.", "r²SCAN+U can choose the wrong magnetic order, or give one to a crystal that really has none."], "caution": "The crystal's structure or ground state is in some doubt; see the notes after the results.", "values": {"static_permittivity": 8.35, "electronic_permittivity": 2.92, "ionic_permittivity": 5.43, "refractive_index": 1.71, "principal_refractive_indices": [1.68, 1.72, 1.727], "birefringence": 0.047, "reflectance_below_the_gap": 0.069, "electronic_polarisability_Å3_per_formula_unit": 8.35, "static_permittivity_tensor": [[8.47, 0, 0], [0, 8.44, 0], [0, 0, 8.14]], "electronic_permittivity_tensor": [[2.82, 0, 0], [0, 2.96, 0], [0, 0, 2.98]], "born_charges_e": [{"site": "Ca", "mean": 2.42, "tensor": [[2.76, 0, 0.09], [0, 2.39, 0], [-0.01, 0, 2.12]]}, {"site": "Mn", "mean": 2.26, "tensor": [[1.83, -0.37, 0.17], [-0.39, 2.44, -0.28], [0.08, -0.12, 2.5]]}, {"site": "Si", "mean": 2.88, "tensor": [[2.42, 0, 0.08], [0, 2.85, 0], [-0.05, 0, 3.35]]}, {"site": "O1", "mean": -1.89, "tensor": [[-2.05, 0, -0.01], [0, -1.78, 0], [-0.02, 0, -1.84]]}, {"site": "O2", "mean": -1.9, "tensor": [[-1.42, 0, -0.08], [0, -1.65, 0], [-0.14, 0, -2.65]]}, {"site": "O3", "mean": -1.88, "tensor": [[-1.77, 0.27, 0.03], [0.25, -2.13, -0.08], [-0.02, -0.05, -1.74]]}], "infrared_active_frequencies_cm-1": [102, 120, 131, 133, 168, 169, 189, 192, 195, 230, 230, 247, 264, 275, 276, 309, 319, 331, 338, 339, 413, 427, 440, 473, 501, 502, 540, 549, 814, 815, 854, 867, 913, 937, 938], "permittivity_that_each_adds": [0.12, 0.06, 0.23, 0.01, 0.04, 0.48, 0.02, 0.19, 0.02, 0.02, 0.24, 0.12, 0.7, 0.65, 0.51, 0.28, 0.17, 0.35, 0.2, 0.07, 0.02, 0.01, 0.02, 0.17, 0.08, 0.0, 0.15, 0.0, 0.02, 0.0, 0.12, 0.18, 0.05, 0.0, 0.13], "other_optical_frequencies_cm-1": [73, 119, 130, 134, 136, 163, 169, 194, 201, 207, 222, 223, 247, 249, 255, 264, 264, 266, 281, 288, 290, 307, 317, 320, 335, 382, 387, 393, 394, 411, 477, 515, 544, 547, 551, 559, 572, 810, 819, 843, 848, 875, 882, 892, 930, 936], "highest_polar_longitudinal_frequency_cm-1": 1027}, "measured": ["Measured: refractive index 1.723 (glaucochroite, olivine type, at 589 nm, middle principal value, natural mineral).", "Measured: refractive index 1.736 (glaucochroite, at 589 nm, greatest principal value).", "Measured: refractive index 1.723 (glaucochroite, olivine type, at 589 nm, middle principal value, synthetic).", "Measured: size of the birefringence 0.051 (glaucochroite, olivine type, at 589 nm, natural mineral).", "Measured: size of the birefringence 0.055 (glaucochroite, olivine type, single crystal, at 589 nm, slag crystals, slightly off-stoichiometric with minor Mg, polarizing microscope)."], "structure": {"cell": {"a": 11.163, "b": 6.514, "c": 4.927}, "sites": [["Ca", "4c", 0.2222, 0.25, 0.4815], ["Mn", "4a", 0, 0, 0], ["Si", "4c", 0.4125, 0.25, 0.9173], ["O", "4c", 0.0466, 0.25, 0.7274], ["O", "4c", 0.4159, 0.25, 0.2467], ["O", "8d", 0.1538, 0.5492, 0.2836]], "relaxed_in": "r²SCAN+U (U = 1.7 eV on Mn)", "starting_structure": "a calculated one from the Materials Project"}, "ground_state": {"method": "r²SCAN+U", "program": "dft", "energy_above_hull_meV_per_atom": 0, "magnetic_order": "antiferromagnetic"}, "notes_on_the_results": {"notes": ["Of the 5.43 that the ions add to the mean permittivity, 0.70 comes from the vibration at 264 cm⁻¹ (kinetic energy 42% O, 32% Ca and 17% Si), 0.65 from that at 275 cm⁻¹ (50% Ca and 43% O) and 0.51 from that at 276 cm⁻¹ (49% Mn and 46% O). The lowest vibration that adds 0.1 or more is at 102 cm⁻¹ (55% Mn, 29% O and 15% Si), and adds 0.12. The polar vibrations' mean frequency, weighted by what each adds and taken over inverse squares, is 235 cm⁻¹.", "The lowest optical vibration's kinetic energy is 62% Mn and 23% O, and the highest one's 54% O and 46% Si.", "The structure's symmetry forbids piezoelectricity.", "For comparison, the crystal was relaxed again and calculated wholly in PBEsol, with a U of 3.9 eV on Mn. Its volume there is 0.4% smaller. Its gap on the k-mesh is then 2.97 eV. That gives a mean electronic permittivity of 3.24 and a static one of 8.97, with the lowest vibration at 71 cm⁻¹. That relaxation, and any run in PBEsol with phonons or Berry phases, count in this record's times, but not in its values.", "The remaining notes are on the crystal's structure and ground state.", "In rougher runs, whose k-points may differ, another magnetic order lies only 1.9 meV per Mn above the one that is given, and has a gap in r²SCAN+U that is about 0.3 eV narrower."]}, "run_times": {"this_property": ["r²SCAN+U finite-difference Γ-point phonons with their ground state (28 atoms, 24 k-points, spin-polarised): 5.5 min on 16 vCPUs (AMD EPYC).", "r²SCAN+U single point with Berry-phase polarisation, 26 runs (28 atoms, 40 k-points, spin-polarised): 13 to 26 s each on 16 vCPUs (AMD EPYC), summing to 9.0 min.", "HSE06 single point (28 atoms, 8 k-points, spin-polarised): 25 s on 16 vCPUs (AMD EPYC).", "HSE06 DFPT permittivity and Born charges with their ground state (28 atoms, 8 k-points, further k-points of its own for the field's response, spin-polarised): 4.8 min on 32 vCPUs (AMD EPYC).", "PBEsol+U single point (28 atoms, 24 k-points, spin-polarised): 20 s on 4 vCPUs (AMD EPYC).", "PBEsol+U single point (28 atoms, 120 k-points, spin-polarised): 19 s on 16 vCPUs (AMD EPYC).", "PBEsol+U relaxation (28 atoms, 24 k-points, spin-polarised, 5 steps): 17 s on 16 vCPUs (AMD EPYC).", "PBEsol+U single point with band energies, 2 runs (28 atoms, 120 k-points, spin-polarised): 25 s (bands at 19 k-points) and 41 s (bands at 89 k-points) on 16 vCPUs (AMD EPYC).", "PBEsol+U DFPT Γ-point phonons, permittivity and Born charges with their ground state (28 atoms, 24 k-points, further k-points of its own for the field's response, spin-polarised): 2.5 min on 16 vCPUs (AMD EPYC).", "Together these used 7.7 vCPU-hours."]}}